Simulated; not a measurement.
{"formula": "YAl7N8", "space_group": "Cm", "property": "core-level shift in X-ray photoemission", "of": {"line": "Y 3d", "reference": "yttrium, in space group 194"}, "method": {"name": "r²SCAN without spin–orbit coupling, with a core electron taken out of one atom in a supercell of 64 atoms, and the valence electrons relaxed (ΔSCF). Our own script subtracts the reference crystal's result", "program": "VASP 6.6.1, with our DFT code and pydefect 0.10.1 for a charged supercell's images", "known_error": "In our tests on 31 lines of mostly covalent crystals with a gap and no oxygen or halogen, it missed the measured shifts by 0.3 eV on average, usually too high, and by about 0.9 in diamond, AlN and ZnS, while in ionic oxides most shifts were about 1 eV too high."}, "notes": ["The hole leaves the supercell charged. The screening part includes a correction of +0.50 eV for its periodic images, with the electrons' permittivity of 4.6 to 4.7 that our DFT code gives in r²SCAN.", "Counted from the valence band's top, as the known error's measurements of such crystals are too, a shift tells as much of that top as of the atom's charge. Counted from the Fermi level, as most spectra are, the line would lie higher by up to that top's real distance from the conduction band. The top is r²SCAN's, whose error differs between kinds of state, so a small shift between two crystals with unlike tops may be the functional's.", "A positive shift is a higher binding energy than the reference's. The initial-state part is from the level's depth in the ground state, and the screening part is positive where the hole is screened less well than in the reference. Satellites, vibrations and surfaces are left out.", "The level's depth is from the crystal's own cell, and the screening part from two runs of the supercell with the same settings, with the hole and without. There the hole's atom is a species of its own, and the others may have softer PAW files.", "The reference was calculated at its measured structure.", "The remaining notes are on the crystal's structure and ground state.", "The gap in r²SCAN is typically 20 to 30% too narrow, by our tests."], "structure": {"cell": {"a": 10.182, "b": 6.377, "c": 7.505, "beta": 132.21}, "sites": [["Y", "2a", 0, 0, 0], ["Al", "2a", 0.0957, 0, 0.6747], ["Al", "2a", 0.5066, 0, 0.017], ["Al", "2a", 0.5782, 0, 0.6701], ["Al", "4b", 0.2526, 0.2555, 0.5069], ["Al", "4b", 0.3453, 0.2474, 0.1841], ["N", "2a", 0.219, 0, 0.0078], ["N", "2a", 0.285, 0, 0.6752], ["N", "2a", 0.7011, 0, 0.0124], ["N", "2a", 0.7467, 0, 0.6391], ["N", "4b", 0.0348, 0.2706, 0.1953], ["N", "4b", 0.4445, 0.2547, 0.5126]], "relaxed_in": "r²SCAN", "starting_structure": "an ordered model of a disordered alloy, made by putting other elements into a structure from the Materials Project or the Crystallography Open Database and relaxing it with the learned potential PET-OMat"}, "values": {"binding_energy_from_the_valence_band_top_eV": 153.81, "binding_energy_shift_eV": -1.99, "initial_state_part_eV": -4.0, "screening_part_eV": 2.02, "counted_from": "the valence band's top", "reference_counted_from": "the Fermi level"}, "ground_state": {"method": "r²SCAN", "program": "our DFT code", "energy_above_hull_meV_per_atom": 152, "magnetic_order": "none"}, "run_times": {"this_property": ["Our DFT code, r²SCAN DFPT permittivity and Born charges with their ground state (16 atoms, 45 k-points, further k-points of its own for the field's response): 10 s on 16 vCPUs (AMD EPYC).", "pydefect, image-charge correction: 2 s on 4 vCPUs (Intel Xeon).", "Its runs, timed or not, include those on its reference."]}}